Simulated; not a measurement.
{"formula": "ZnS", "space_group": "F-43m", "property": "orbital make-up of the electronic states", "method": {"name": "r²SCAN, with Löwdin's projections of the states", "program": "our DFT code", "known_error": "In our tests on 61 crystals, our DFT code and VASP agreed within 0.05 eV on a centre and 1 point on a share nine times in ten, but another choice of orbitals often changes a share by 10 to 60% of itself, and typically moves a centre by 0.1 eV, or by 0.3 for an early metal's d and 0.7 for a metal's p."}, "notes": ["Our DFT code projects the states on free atoms' orbitals, made orthogonal by Löwdin's method, and our own script averages over energy, so counts and shares are approximate.", "A shell's centre is the mean energy of the middle 80% of its filled states, over all its element's atoms, and its marks are the means around their 10% and 90% points. Its count includes its share of the bonds, so a formally empty shell has one too.", "In our tests against measurement (in arXiv:1505.05245 and arXiv:2007.11150), r²SCAN put the d states of Zn and Cd 1.6 to 3.2 eV too high.", "Energies are from the valence-band top, and states are counted down to −17 eV. A shell may have gaps between its marks, so its centre is a mean and needn't be a level. Weight in a distant band can pull a mark far out, and the centre too.", "The shares of the highest filled and the lowest empty state are means over any states that are degenerate with them. Those within 0.3 eV can differ, since a flatter band nearby can outweigh that state.", "The remaining notes are on the crystal's structure and ground state.", "The gap in r²SCAN is typically 20 to 30% too narrow, by our tests."], "caution": "Some of these results are doubtful; see the notes after them.", "values": {"filled_shells": {"Zn 3d": {"electrons_per_atom": 10.0, "centre_eV": -6.13, "lower_mark_eV": -6.5, "upper_mark_eV": -5.2}, "S 3p": {"electrons_per_atom": 5.2, "centre_eV": -2.62, "lower_mark_eV": -5.8, "upper_mark_eV": -0.8}}, "shares_within_0.3_eV_of_the_valence_band_top_percent": {"S 3p": 88, "Zn 3d": 10, "the rest": 2}, "shares_within_0.3_eV_of_the_conduction_band_bottom_percent": {"S 3p": 5, "the rest": 95}, "shares_of_the_highest_filled_state_percent": {"S 3p": 89, "Zn 3d": 10, "the rest": 1}, "shares_of_the_lowest_empty_state_percent": {"the rest": 100}}, "structure": {"cell": {"a": 5.39}, "sites": [["Zn", "4a", 0, 0, 0], ["S", "4c", 0.25, 0.25, 0.25]], "relaxed_in": "r²SCAN", "starting_structure": "a measured one from the Crystallography Open Database"}, "ground_state": {"method": "r²SCAN", "program": "our DFT code", "energy_above_hull_meV_per_atom": 0, "magnetic_order": "none"}, "notes_on_the_results": {"notes": ["The rest of the states lies in shells that aren't named, such as most elements' outer s, or in no orbital, as between the atoms. At the conduction-band bottom it is so large that the named shells are a poor description. Most metals' empty p shells aren't projected on, so their neighbours' counts and shares take in part of that weight."]}, "run_times": {"this_property": ["Our DFT code, r²SCAN single point with density of states (2 atoms, 8×8×8 k-mesh, 18×18×18 k-mesh for the density of states): 5 s on 4 vCPUs (AMD EPYC)."]}}